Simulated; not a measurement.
{"formula": "YCr2C2", "space_group": "Fddd", "property": "magnetic ordering temperature, exchange couplings and magnons", "method": {"name": "r²SCAN linear response, with a classical Monte Carlo", "program": "The DFT code and UppASD 6.0.2"}, "notes": ["The spins are turned slightly, with all the electrons free to relax, and the energy is mapped on E = −Σ J e·e over pairs of unit vectors, so a positive J favours parallel spins.", "The model leaves out anisotropy, which can hold a collinear order against a small gain.", "The Curie–Weiss temperature is much rougher than an ordering temperature, and can have the wrong sign where couplings compete.", "A coupling's neighbours are the number of such pairs that an atom of its first site has, on average.", "The remaining notes are on the crystal's structure and ground state.", "r²SCAN puts the magnetic metals Cr, Fe and Co too low in energy beside many of their compounds, so one that has been made can seem unstable, most of all where that element is among its competing phases.", "r²SCAN can give a metal moments that are too large, or that the real one lacks, and can choose the wrong order."], "caution": "Some of these results are doubtful; see the notes after them.", "structure": {"origin_choice": 2, "cell": {"a": 6.462, "b": 8.605, "c": 8.746}, "sites": [["Y", "8a", 0.125, 0.125, 0.125], ["Cr", "16g", 0.125, 0.125, 0.4919], ["C", "16f", 0.125, 0.4194, 0.125]], "relaxed_in": "r²SCAN", "starting_structure": "a guess, made by putting other elements into a structure that a learned potential had relaxed, and scaling its cell"}, "values": {"neel_temperature_K": null, "mean_field_temperature_K": null, "curie_weiss_temperature_K": 629, "model_keeps_the_order": false, "magnon_bandwidth_meV": null, "mean_spins_with_what_they_induce_μB": {"Cr": 1.47}, "chief_couplings": [{"pair": "Cr–Cr", "distance_Å": 2.33, "neighbours": 1, "spins": "opposed", "J_meV": -56.9}, {"pair": "Cr–Cr", "distance_Å": 2.69, "neighbours": 2, "spins": "opposed", "J_meV": 7.5}, {"pair": "Cr–Cr", "distance_Å": 3.47, "neighbours": 4, "spins": "parallel", "J_meV": 42.6}, {"pair": "Cr–Cr", "distance_Å": 3.82, "neighbours": 2, "spins": "opposed", "J_meV": 3.8}, {"pair": "Cr–Cr", "distance_Å": 5.26, "neighbours": 2, "spins": "opposed", "J_meV": 8.6}, {"pair": "Cr–Cr", "distance_Å": 5.86, "neighbours": 4, "spins": "opposed", "J_meV": 4.5}, {"pair": "Cr–Cr", "distance_Å": 6.65, "neighbours": 2, "spins": "opposed", "J_meV": -6.0}]}, "ground_state": {"method": "r²SCAN", "program": "dft", "energy_above_hull_meV_per_atom": 48, "magnetic_order": "antiferromagnetic"}, "notes_on_the_results": {"notes": ["With all its spins parallel, the crystal lies 48 meV per spin above this order in r²SCAN, which is far more than in the model. So its spins don't follow the model, and none of these values can be relied on.", "In this calculation it is a metal.", "All of one atom's couplings add up to: Cr +159 meV. In such a sum each counts as positive where it favours this order. The model fades them out between 12 and 24 Å, and each sum is of the faded ones, though the chief couplings are given whole. In the model, parallel spins lie 1.9 meV per spin below this order, with the structure held.", "Cooled in UppASD, the model ends in a spiral or canted state, 6.8 meV per spin below this order. That gain is 7.8% of the cooled state's energy. In that state the Cr–Cr pairs at 3.47 Å that are parallel in this order have a mean cosine of +0.62, and the Cr–Cr pairs at 5.86 Å that are opposed in this order have a mean cosine of +0.22.", "In a classical Monte Carlo (UppASD) the cooled state orders at 342 K, against 664 K in mean field. Since that state isn't the collinear order that was calculated, neither of its temperatures is given as a value. Couplings from small turns may not hold so far from the calculated order, so they suggest only that turning some spins would lower it.", "The response is on a k-mesh of 729 points, with a smearing of 0.1 eV.", "A metal's distant couplings converge slowly. In our test on 142 metals of up to 16 atoms, by the force theorem, a k-mesh 1.5 times as fine, with the couplings faded out by 36 Å, changed the mean-field temperature by a median 1%. It changed those stiffnesses and magnon speeds that we would give as values by a median 3%, and one in ten by over 14%, and it reversed the order's stability against small turns in 9 of the metals."]}, "run_times": {"this_property": ["r²SCAN single point (10 atoms, 5×5×5 k-mesh, spin-polarised, light settings): 13 s on 4 vCPUs (AMD EPYC).", "r²SCAN single point with exchange couplings (10 atoms, 9×9×9 k-mesh, spin-polarised): 11 min on 16 vCPUs (Intel Xeon).", "UppASD, classical Heisenberg Monte Carlo temperature scan with the model's ground state (4 spins and 3,860 couplings per cell, supercells of some thousands of spins): 13 min on 4 vCPUs (AMD EPYC).", "Together these used 3.8 vCPU-hours."]}}